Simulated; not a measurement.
{"fragment": "OH", "formula": "HO", "covered_by": "I*, 6 in the cell, or 5.4 a nm²", "face": "Mo(321)", "about": "Part of a network of reactions for the thermal atomic layer deposition of Mo on itself. The slab was cut from the crystal at rev-vdW-DF2's lattice (a = 3.149 Å), and is 8.2 Å thick, with its lowest 45% of atoms held. It has narrow (110) terraces, between close-packed steps. In rev-vdW-DF2's tests of this slab with Cl, CO and an adatom, a finer k-mesh than the energies' moved an energy of adsorption by up to 0.02 eV (0.9%), a wider cell (where the site was the same) by 0.010 eV (0.5%), and more held layers by 0.007 eV (0.4%), where the percentages are of those energies' mean size.", "method": "Plane-wave PAW DFT in our DFT code. rev-vdW-DF2 made the structures and vibrations, from starts that learned potentials proposed, and r²SCAN+rVV10, optB88-vdW and RPBE are single points on those structures. optB88-vdW is close kin to rev-vdW-DF2, so their agreement shows little. RPBE has no dispersion, so it binds large fragments too weakly, to the slab and to each other. A star marks what is adsorbed. Energies are electronic, with no zero-point energy unless they say so. PET-MAD ran with D3 dispersion. The slab is Mo66, with its lowest 30 atoms held, in a cell of 1.11 nm² by 25 Å, with a dipole correction. Its k-mesh is 2×2 shifted for structures and 3×3 for energies, which are extrapolated from a Gaussian smearing of 0.2 eV. Each energy had a search for lower electronic states. rev-vdW-DF2's also tested for a magnet, and the other methods have spin only where it found one. In a bond or a structure the slab's atoms are marked (s) and the layer's (l), and z is from the slab's highest atom under the layer alone. Atoms count as bonded within 1.22 times the sum of their covalent radii plus 0.1 Å, and hollows of different stacking aren't told apart. Wavenumbers are with the slab held still, so by the reduced mass the stretch of a bond to one of its atoms is too low, by up to about half where that atom is much the lighter. The layer is held still too, so the stretch of a heavy atom's bond to one of its light atoms can be several times too low. The layer's copies are spectators, and whatever the equation names is added to them. Every structure has that same count, which stay whole on the slab but are arranged anew, and its energy is taken against the layer alone, as its own search arranged it, which needn't be the lowest way. What is added can squeeze the spectators into the rest of a small cell, which can cost more than on a wide face at this coverage. Only a metal atom that is added, bare or in a complex, may bond to spectators, and not if one of its ligands is their like. Any other bond to one counts as another species, and so as another step. Whether such a layer would form, or last at a process's temperature, isn't tested here.", "the_layer_alone_in_rev-vdW-DF2": {"copies_by_their_bonds": {"I to 3 Mo": 3, "I to 2 Mo": 3}}, "known_errors": ["Against 9 binding energies of H, O and small molecules on Ru, Rh and Ir, derived from measurements, the mean absolute error was 0.33 eV (29% of the mean size) in rev-vdW-DF2, 0.49 (43%) in r²SCAN+rVV10, 0.33 (29%) in optB88-vdW and 0.29 (25%) in RPBE. In rev-vdW-DF2, all of them were too strong. RPBE's error is mostly that of NH₃ and two alkanes, which it binds too weakly or not at all. In rev-vdW-DF2, 7 differences between them of over 0.2 eV (0.61 on average) were 25% off, and 100% had the right sign. So rev-vdW-DF2 missed our pass mark (0.2 eV and 25%, with differences under 50% off and 85% right in sign). Trends between faces are barely tested. No measured case had a halogen, a precursor or a large ligand, or was on Mo or a compound.", "That check is of clean faces. Among spectators only two values were checked, water's binding among O on Ru and CO's barrier to burning among O on Rh (with 0.44 of a layer, against the measured 0.5), and the mean absolute error was 0.18 eV (20% of the mean size) in rev-vdW-DF2, 0.33 (37%) in r²SCAN+rVV10, 0.18 (21%) in optB88-vdW and 0.27 (30%) in RPBE. These are too few for a pass.", "A lower arrangement may exist. A fragment that is no step's reactant has seldom had such a start.", "Of 161 random states and tops on covered faces, a search twice as long from another seed found one lower by over 0.1 eV for 29 (18%), by 1.12 eV at most, and only a higher one for 25. It found one for 1 of the 2 that had none.", "In 14 random cases with no spin in the narrower cells, VASP's r²SCAN+rVV10 gave the saddles' heights over their two ends within 0.008 eV of this program's on average (1.0% of their mean size), and 0.04 eV at worst."], "search": "The learned potential PET-MAD relaxed 68 starts, and then 32 changes to the lowest. Some were set aside, as it bonded to a spectator (9 starts). Another learned potential relaxed the lowest again. DFT relaxed 4 of the proposed structures.", "reaction": "H2O(g) → OH* + 0.5 H2(g)", "its_energy_eV": {"covered": {"rev-vdW-DF2": -1.11, "r²SCAN+rVV10": -1.26, "optB88-vdW": -1.15, "RPBE": -0.58, "range": "0.68 eV, 66% of their mean size (0.15 eV without RPBE)", "signs": "agree"}, "clean": {"rev-vdW-DF2": -1.81, "r²SCAN+rVV10": -1.99, "optB88-vdW": -1.86, "RPBE": -1.45}}, "rise_from_the_clean_face_eV": {"rev-vdW-DF2": 0.7, "r²SCAN+rVV10": 0.73, "optB88-vdW": 0.71, "RPBE": 0.87, "range": "0.17 eV, 23% of their mean size (0.03 eV without RPBE)", "signs": "agree"}, "in_rev-vdW-DF2": {"bonded": "O to 2 Mo", "bonded_on_the_clean_face": "O to 2 Mo", "bonds_to_the_slab_Å": {"O1–Mo(s)": [2.1, 2.12]}, "own_bonds_Å": {"O1–H2": 0.98}, "bader_charge_e": -0.61, "bader_charges_e": {"O1": -1.16, "H2": 0.55}, "work_function_eV": {"the_layer_alone": 4.39, "with_it": 4.29}, "wavenumbers_cm-1": "195 340 433 620 740 3564", "to_the_nearest_spectators_Å": ["H2–I(l) 2.86", "O1–I(l) 3.30", "O1–I(l) 3.53"], "structure_Å": "O1 0.00 0.00 1.47; H2 -0.38 -0.39 2.28; Mo(s) -1.45 0.52 0.00; Mo(s) 0.61 -1.37 0.00; I(l) -3.12 -1.05 1.78; I(l) 3.28 0.08 1.16; I(l) 0.26 -3.49 1.93"}, "run_times": ["a search for a fragment's layers with the learned potential PET-MAD (78 atoms): 1,413 s on 16 vCPUs (AMD EPYC).", "anneals by molecular dynamics, and relaxations with a learned potential, and not DFT (72 atoms): 88 s on one shared H100.", "relaxations with a learned potential, and not DFT, 2 runs (72 to 74 atoms): 1 to 2 s each on one shared H100.", "rev-vdW-DF2 relaxation of a slab in our DFT code, 8 runs (72 to 74 atoms): 86 to 131 s each on 16 vCPUs (AMD EPYC, Intel Xeon).", "rev-vdW-DF2 single point on a slab in our DFT code, with a search for lower electronic states, 3 runs (72 to 74 atoms): 29 to 505 s each on 16 vCPUs (AMD EPYC, Intel Xeon).", "a search for a fragment's poses with the learned potential PET-MAD (68 atoms): 116 s on 16 vCPUs (AMD EPYC).", "a search for a fragment's poses among spectators with the learned potential PET-MAD (74 atoms): 210 s on 16 vCPUs (AMD EPYC).", "r²SCAN+rVV10 single point on a slab in our DFT code, with a search for lower electronic states, 2 runs (72 to 74 atoms): 183 to 238 s each on 16 vCPUs (AMD EPYC).", "optB88-vdW single point on a slab in our DFT code, with a search for lower electronic states, 2 runs (72 to 74 atoms): 57 to 90 s each on 16 vCPUs (AMD EPYC).", "RPBE single point on a slab in our DFT code, with a search for lower electronic states, 2 runs (72 to 74 atoms): 64 to 70 s each on 16 vCPUs (AMD EPYC).", "rev-vdW-DF2 force constants of an adsorbate by finite differences in our DFT code (74 atoms): 368 s on 16 vCPUs (Intel Xeon)."]}